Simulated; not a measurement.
{"formula": "Zr2Se3S", "space_group": "Pmn2_1", "property": "band gap", "method": {"name": "HSE06, without phonons or spin–orbit coupling, but for the values that name the coupling", "program": "dft", "known_error": "In our tests on 150 semiconductors to which it gave 1 to 4 eV, HSE06 missed the measured gap by 0.3 eV on average, and was up to about 1 eV too narrow in ionic ones."}, "notes": ["The change that spin–orbit coupling makes to the gap is from HSE06 made self-consistent with it.", "In our tests on 16 gaps under 4 eV, HSE06 with the coupling was 0.2 eV narrower than measured on average, and it can be 1 eV narrower in an ionic crystal.", "Coordinates of k are in the reciprocal axes of the conventional cell."], "structure": {"cell": {"a": 3.762, "b": 6.513, "c": 12.418}, "sites": [["Zr", "2a", 0, 0.0804, 0], ["Zr", "2a", 0, 0.4146, 0.4987], ["Se", "2a", 0, 0.4163, 0.1253], ["Se", "2a", 0, 0.7491, 0.8703], ["Se", "2a", 0, 0.75, 0.3713], ["S", "2a", 0, 0.0837, 0.6108]], "relaxed_in": "r²SCAN+rVV10", "starting_structure": "a calculated one from the Open Quantum Materials Database"}, "values": {"band_gap_eV": 1.18, "gap_type": "indirect", "valence_top_at": "Γ", "conduction_bottom_at": "zone-boundary point k = (0.5, 0.5, 0)", "least_direct_gap_eV": 1.23, "least_direct_gap_at": "Γ", "band_gap_with_spin_orbit_eV": 1.05, "least_direct_gap_with_spin_orbit_eV": 1.11}, "ground_state": {"method": "r²SCAN+rVV10", "program": "dft", "energy_above_hull_meV_per_atom": 7, "band_gap_eV": 0.81, "magnetic_order": "none"}, "run_times": {"this_property": ["HSE06 single point (12 atoms, 48 k-points): 31 s on 16 vCPUs (AMD EPYC).", "r²SCAN+SOC single point with band energies (12 atoms, 48 k-points, with a search for the band edges over many further k-points): 32 s on 16 vCPUs (AMD EPYC).", "HSE06 single point with band energies (12 atoms, 18 k-points, bands at 5 k-points): 25 s on 16 vCPUs (AMD EPYC).", "HSE06+SOC single point with band energies (12 atoms, 18 k-points, bands at 1 k-point): 1.8 min on 32 vCPUs (AMD EPYC).", "r²SCAN single point, 2 runs (12 atoms): 13 s (30 k-points) and 25 s (150 k-points) on 4 vCPUs (AMD EPYC).", "r²SCAN single point with band energies (12 atoms, 80 k-points, bands at 98 k-points): 24 s on 16 vCPUs (AMD EPYC).", "r²SCAN single point with band energies (12 atoms, 80 k-points, bands at 9 k-points): 17 s on 4 vCPUs (AMD EPYC).", "Together these used 91 vCPU-minutes."]}}